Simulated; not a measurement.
{"formula": "Tl3Y2PuTe6", "space_group": "C2/m", "property": "magnetic ground state among collinear orders", "method": {"name": "r²SCAN+rVV10", "program": "dft", "known_error": "On compounds of Ce, Yb and the actinides in our tests, it told rightly whether a magnet has a net moment or is an antiferromagnet in 29 of 41, and gave moments to 30 of 43 that have no magnetic order."}, "notes": ["The moments are spins alone, and a site's is that within a sphere whose radius is about 0.4 of its atom's shortest bond.", "The values with spin–orbit coupling rest on a further run, with no atom moved and the spins started along c. All the others leave it out. A small change in an actinide's spin doesn't show that the coupling matters little.", "A partly filled 5f shell has several states in r²SCAN, and a calculation can end in one that is up to 0.1 eV per atom above the lowest, with another gap and another ranking of the magnetic orders.", "The moments on plutonium are the spins alone, without the orbital moment, which opposes the spin and is usually as large or larger. The real moments on plutonium, and their order, may be quite different, or they may vanish. With five 5f electrons plutonium's real moment is about 1 μB at most, and with six it is zero, so a larger spin here doesn't mean a larger real moment."], "caution": "Some of these results are doubtful; see the notes after them.", "structure": {"cell": {"a": 7.693, "b": 13.397, "c": 8.458, "beta": 107.83}, "sites": [["Tl", "2a", 0, 0, 0], ["Tl", "4g", 0, 0.3352, 0], ["Y", "4h", 0, 0.1669, 0.5], ["Pu", "2d", 0, 0.5, 0.5], ["Te", "4i", 0.2339, 0, 0.7161], ["Te", "8j", 0.2414, 0.3306, 0.7172]], "relaxed_in": "r²SCAN+rVV10", "starting_structure": "a calculated one from the Alexandria database"}, "values": {"magnetic_order": "antiferromagnetic", "kind_of_order_is_decided_in_this_method": true, "net_moment_μB_per_formula_unit": 0.0, "site_moments_μB": {"Pu": [4.99, -4.99]}, "with_spin_orbit": {"sizes_of_spin_moments_μB": {"Pu": 4.81}}, "without_it_on_the_same_k_points": {"sizes_of_spin_moments_μB": {"Pu": 4.99}}, "list_of_orders": [{"order": "the ground state's order (spins opposed in none of the Pu–Pu pairs at 7.69 Å, none at 7.72 Å and all at 8.46 Å)", "energy_meV_per_magnetic_atom": -4.1}, {"order": "spins opposed in all of the Pu–Pu pairs at 7.69 Å, half at 7.72 Å and none at 8.46 Å", "energy_meV_per_magnetic_atom": -2.7}, {"order": "spins opposed in all of the Pu–Pu pairs at 7.69 Å, half at 7.72 Å and all at 8.46 Å", "energy_meV_per_magnetic_atom": -2.4}, {"order": "spins opposed in none of the Pu–Pu pairs at 7.69 Å, all at 7.72 Å and all at 8.46 Å", "energy_meV_per_magnetic_atom": -1.9}, {"order": "parallel spins", "energy_meV_per_magnetic_atom": 0}]}, "ground_state": {"method": "r²SCAN+rVV10", "program": "dft", "energy_above_hull_meV_per_atom": 0}, "notes_on_the_results": {"notes": ["By their coarse meshes of k-points, the list's energies can be several meV off.", "Spins are parallel out to 7.72 Å, and opposed in all of the Pu–Pu pairs at 8.46 Å and in all at 9.53 Å. The spins form alternating (001) layers, 8.1 Å apart. With its spins parallel, the net moment is 5.00 μB per formula unit, which counts the spin outside the spheres too.", "This is the lowest state found from six collinear starts. The list's distances and energies, per Pu, are from rougher runs with fewer k-points, on the structure relaxed from parallel spins. With the full k-points, and relaxed only where that promised a gain, this state lies 2.6 meV per Pu below parallel spins. Relaxing this order promised next to no gain, so its structure is the one to which the parallel start relaxed. The list leaves out further states, from +2.0 up.", "The ground state's band edges weren't searched for again with spin–orbit coupling, so its gap with that may be too wide.", "In r²SCAN+rVV10, a gap as narrow as this crystal's is often half the real one, or less."]}}